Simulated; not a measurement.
{"formula": "YRhAl", "space_group": "Pnma", "property": "electron–phonon coupling and superconductivity", "method": {"name": "Harmonic phonons and their coupling to the electrons by linear response in r²SCAN, without spin–orbit coupling, and then the isotropic Eliashberg equations, with an assumed μ* of 0.13, the conventional value (arXiv:cond-mat/9604124), which we take at the phonons' root mean square energy", "program": "dft", "known_error": "In our tests on 39 superconductors it gave 0.3 to 5.5 times the measured transition temperature, and typically 1.3 times, on 20 its λ was typically 1.5 times the value inferred from experiment, and a few metals that hardly superconduct, or don't, got transitions of up to 12 K."}, "notes": ["The mesh of phonons stands for a supercell 12 Å wide. The electrons' smearing of 0.4 eV, with which the phonons were calculated, can hide a weak charge-density wave. For the sums over the Fermi surface, the phonons and their coupling were interpolated onto a much denser mesh.", "With an eighth of the points on the mesh for the Fermi surface, λ comes out within 1%, and the transition within 0.1 K. The full mesh's density of states is within 3% of the converged one. The phonons' own mesh wasn't refined. At q = (0, 0, 0.5), q = (0, 0.5, 0.5), q = (0.5, 0, 0.5) and q = (0.5, 0.5, 0.5) in the reciprocal axes of the cell that is given, where a distortion would double the primitive cell, the phonons are merely interpolated, so an instability there could be missed.", "Our own script gets the gap at 0 K, which is Δ and not 2Δ, from the isotropic transition by Mitrović's fit, the coherence length from that gap, and the penetration depth from λ and the plasma energy, as means over directions for a crystal without defects."], "caution": "Some of these results are doubtful; see the notes after them.", "values": {"electron_phonon_coupling_lambda": 0.54, "lambda_by_the_element_that_moves": {"Y": 0.2, "Rh": 0.25, "Al": 0.09}, "three_lowest_branches_share_of_lambda_percent": 30, "most_strongly_coupled_share_of_the_zone_that_gives_half_of_lambda_percent": 45, "superconducting_temperature_K": 1.3, "superconducting_temperature_at_other_mu_star_K": {"0.10": 2.2, "0.16": 0.76}, "superconducting_temperature_anisotropic_K": 1.5, "superconducting_temperature_by_mcmillans_formula_K": 1.6, "superconducting_temperature_by_allen_and_dynes_formula_K": 1.6, "superconducting_gap_meV": 0.2, "gap_spread_percent": 42, "london_penetration_depth_nm": 67, "coherence_length_nm": 270, "sommerfeld_coefficient_with_phonon_enhancement_mJ_per_K2_per_mol_of_formula_units": 6.5, "states_of_both_spins_at_fermi_level_per_eV_per_atom": 0.6, "plasma_energy_eV": 3.7, "root_mean_square_fermi_speed_1e6_m_per_s": 0.41, "coupling_weighted_logarithmic_mean_phonon_energy_meV": 13, "coupling_weighted_root_mean_square_phonon_energy_meV": 17, "lambda_times_mean_square_phonon_energy_meV2": 160, "phonon_energy_below_which_half_of_lambda_lies_meV": 13, "highest_phonon_energy_meV": 37}, "structure": {"cell": {"a": 6.853, "b": 4.214, "c": 7.92}, "sites": [["Y", "4c", 0.0353, 0.25, 0.1802], ["Rh", "4c", 0.2675, 0.25, 0.8802], ["Al", "4c", 0.1366, 0.25, 0.5602]], "relaxed_in": "r²SCAN", "starting_structure": "a calculated one from the Alexandria database"}, "ground_state": {"method": "r²SCAN", "program": "dft", "energy_above_hull_meV_per_atom": 0, "magnetic_order": "none"}, "notes_on_the_results": {"notes": ["The density of states is averaged over much less than 0.1 eV, and a mean over that range differs from it.", "The anisotropic transition temperature is from equations that let the gap vary over the Fermi surface, and follow the density of states away from the Fermi level. At a quarter of that temperature, the middle 90% of the states at the Fermi level have gaps of 0.18 to 0.27 meV, a spread of 42% of their mean.", "The remaining notes are on the crystal's structure and ground state.", "Learned potentials relaxed some other structures of this formula and put them higher, and DFT didn't calculate them, so one may still be lower."]}, "run_times": {"this_property": ["r²SCAN single point (12 atoms, 54 k-points): 13 s on 4 vCPUs (Intel Xeon).", "r²SCAN single point (12 atoms, 400 k-points): 9 s on 16 vCPUs (Intel Xeon).", "r²SCAN relaxation (12 atoms, 168 k-points, 4 steps): 12 s on 16 vCPUs (Intel Xeon).", "r²SCAN DFPT electron–phonon coupling with its ground state, Boltzmann resistivity and Eliashberg equations (12 atoms, 216 k-points, 8-point q-mesh, 4,096-point fine k- and q-mesh): 87 min on 60 vCPUs (Intel Xeon).", "Together these used 87 vCPU-hours."]}}